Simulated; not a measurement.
{"property": "capture of carriers at a defect's level", "host": "α-quartz SiO₂", "formula": "SiO2", "space_group": "P3_221", "defect": "B on a site of Si next to an interstitial Cu", "symbol": "B_Si–Cu_i", "level": "(-1/-2)", "method": "Every value is calculated by DFT, and not measured, in our plane-wave PAW DFT code. Each is under its method's name: the screened hybrid HSE06; DD-r²SCAN, which is r²SCAN with a share of 1/ε∞ = 0.417 of unscreened exact exchange; the middle-range hybrid HISS; or plain r²SCAN, whose gap is too narrow. The cell has 144 sites, on r²SCAN's lattice, with one mean-value k-point and smooth cutoffs centred on 510 eV (HSE06 and HISS) and 540 eV (DD-r²SCAN and r²SCAN). Each charge's start came from a search of many sites, shapes and spins in r²SCAN and HSE06, on an earlier build. HSE06 relaxed those starts. To find two states that a downhill path joins, one charge's structure is then given the other charge and relaxed. Each method relaxed both states at those spins, and followed each along the line through the minima, with closed shells kept unpolarised. Lower electronic states were searched for at both minima's structures, and not at the other points. The points take a looser SCF tolerance than the default, which moved a test's energy by under 0.2 meV. Where the carrier leaves its orbital on the defect, the difference of the two curves is extended as a straight line. Levels have Kumagai and Oba's correction (Phys. Rev. B 89, 195205), and count from that method's own band edges. The ions beyond the cell are added, as a second vibration that a point charge displaces, to the relaxation energies, Huang–Rhys factors, light, barriers and cross-sections. Cross-sections follow Alkauskas, Yan and Van de Walle (Phys. Rev. B 90, 075202), on each method's anharmonic curves. All take HSE06's electron–phonon coupling with the bands within 26 meV of the edge, uncorrected for the cell's charge, and a point charge's Sommerfeld factor at HSE06's harmonic mean mass. That analysis is by our own code. There is no spin–orbit coupling, dispersion term, vibrational entropy or narrowing of the gap by vibrations.", "lab_check": {"result": "This kind missed most of the marks that were set before it was compared with measurements. Only its levels passed. The figures are HSE06's, mostly for Si, Ge and GaN, and no gate oxide or silicon nitride was checked.", "levels": "Passed in HSE06 and DD-r²SCAN, and missed in the other two. 55 of 57 were found, and missed by 0.13 eV on average (10% of the gap), and by up to 0.67. DD-r²SCAN's missed by 0.13, HISS's by 0.18 and r²SCAN's by 0.28. Differences within a host missed by 0.14 eV, which is 90% of their mean size, though those over 0.2 eV had the right sign in 93% of pairs. The only three in oxides (Ga₂O₃ and ZnO) were all about 0.4 eV too shallow (34 to 71% of their depth). HSE06's gaps of GaN and AlN are 8% too narrow, and the other hybrids' 5 to 16% too wide. Oxides' gaps may be further off.", "relaxation_energies": "Missed. 20 were too large by 0.17 eV on average (53% of the measured mean), as an offset and not a factor, and the other hybrids' were larger still. In GaN about 0.07 eV of that comes from how the measured ones are defined. Changes within a host were good to 28%, and those over 0.1 eV had the right sign in 96% of pairs. Ten phonon energies were 37% too low, largely as they leave out the ions beyond the cell.", "light": "Missed. All 16 energies were too low, by 0.45 eV on average (17%; DD-r²SCAN's missed by 12% and HISS's by 11%) and by up to 1.3 in ZnO, though changes over 0.2 eV within a host all had the right sign. Ten widths in GaN were within 11% on average, but their order was unreliable.", "cross_sections": "Missed badly. 30 of 44 got a value. The 16 that release under three times their relaxation energy were off by a median factor of 10, and by up to 10⁵. The other 14 were off by a median factor of about 6,000, and by up to 10¹⁰ or more, nearly all too low, as were all 7 at attractive centres.", "barriers": "Missed. The cross-sections' own had a value for only 11, which missed by 0.02 eV on average, or as much as their size. Of the 16 classical barriers on the curves, 8 were under 0.1 eV, and the rest were 0.12 to 2.3 eV. So a high barrier or a small cross-section here doesn't show that the real capture is slow."}, "known_error": "A random sample, of 69 levels of 25 defects, was repeated in HSE06 in a cell about twice as large, at one k-point. In gaps over 2 eV the levels moved by 0.3% of the gap on average, the relaxation energies by 1.5% of their mean and the barriers by 5% of theirs. In narrower gaps those were 1.3%, 7% and 27%, the last mostly in a few cases. Cross-sections typically moved under twofold, but at worst by over 10⁵ (in Ge). By the later, fuller set of those repeats, about one in nine distances between the minima, and one in seven Huang–Rhys factors, moved by 10% or more. Searching 26 crossings in all coordinates changed their barriers by about 20% of their mean, and lowered 5 by over 0.1 eV. In a small cell, VASP's HSE06 repeated 172 sums of the two relaxation energies to 0.3% of their mean in the wider gaps, and to 0.5% in the narrower. In one more it ended in another electronic state, and was 55% higher. A barrier that rests on an extended curve is rough. Searching 61 defects again, with three times the random moves, found a lower state at 7 of their 183 stable charges (4%).", "definitions": "Q is the mass-weighted distance along the straight line from the higher charge's minimum (x = 0) to the lower's (x = 1). A charge's relaxation energy is its energy at the other's structure above its own minimum. Its phonon energy is from the cell's curvature along Q about that minimum, and its Huang–Rhys factor counts the phonons in its relaxation. A barrier on the curves is the least classical energy at which the two states meet, with the carrier at its band's edge. Tunnelling or a crossing off the line can make a real activation energy far lower, and a repulsive centre's field adds to it. Marcus's is (released − λ)²/4λ, for the mean relaxation energy λ, where the two are within twofold. A capture is inverted if it releases more than the final charge's relaxation energy. Light's energies are vertical ones, between the level and that band's edge. They're given where they lie in the gap and both charges keep the carrier on the defect, and don't show that it glows. A width is at half height, for a Gaussian. It takes one vibration along the line for all those in the cell, and so is narrower than they would give wherever soft and stiff ones both take part. A cross-section is for direct capture by many phonons alone, into one final structure, and is the coefficient over √(3kT/m), with the density-of-states mass. It leaves out capture through excited or hydrogen-like states, other vibrations, Auger capture and light, so a real one can be far larger. The carrier is taken to be in its band, though many oxides trap holes by themselves. A host's atom between the sites, with an empty site beside it, has sometimes just swung aside by about 1 Å, with its bonds whole. A small v is a vacancy.", "notes_with_values_in_HSE06_unless_they_name_another_method": ["Some of these results are doubtful; see the notes after them."], "band_gap_eV": {"HSE06": 7.82, "DD-r²SCAN": 10.58, "HISS": 8.97, "r²SCAN": 6.61}, "level_above_valence_band_eV": {"HSE06": 4.77, "DD-r²SCAN": 6.78, "HISS": 5.48, "r²SCAN": 3.97}, "distance_between_the_minima_u½Å": {"HSE06": 4.71, "DD-r²SCAN": 5.04, "HISS": 5.06, "r²SCAN": 4.8}, "longest_move_of_an_atom_Å": {"HSE06": 0.38, "DD-r²SCAN": 0.39, "HISS": 0.41, "r²SCAN": 0.38}, "part_of_each_relaxation_energy_from_ions_beyond_the_cell_eV": 0.33, "states": [{"charge": -1, "net_spin_μB": 1, "structure_in_HSE06": "One O lies between the sites, with 1 B at 1.37 Å, 1 Si at 1.77 Å and 1 O at 2.30 Å. One Cu lies 0.79 Å from a 2-fold site of O, with 3 O at 2.01 to 2.49 Å, 1 Si at 2.28 Å and 1 B at 2.38 Å. One B lies between the sites, with 4 O at 1.37 to 1.54 Å and 1 Cu at 2.38 Å. A 4-fold site of Si is empty, 2.71 Å from the O, 1.09 Å from the Cu and 1.35 Å from the B.", "relaxation_energy_eV": {"HSE06": 1.12, "DD-r²SCAN": 1.21, "HISS": 1.19, "r²SCAN": 1.08}, "phonon_energy_meV": {"HSE06": 21, "DD-r²SCAN": 21, "HISS": 21, "r²SCAN": 20}, "Huang_Rhys_factor": {"HSE06": 41.0, "DD-r²SCAN": 44.0, "HISS": 44.0, "r²SCAN": 40.0}}, {"charge": -2, "net_spin_μB": 0, "structure_in_HSE06": "One O lies between the sites, with 1 B at 1.44 Å, 2 Si at 1.85 to 1.93 Å and 2 O at 2.23 to 2.40 Å. One Cu lies 0.83 Å from a 2-fold site of O, with 3 O at 2.05 to 2.66 Å, 1 Si at 2.20 Å and 1 B at 2.54 Å. One B lies between the sites, with 4 O at 1.44 to 1.53 Å and 1 Cu at 2.54 Å. A 4-fold site of Si is empty, 2.94 Å from the O, 1.09 Å from the Cu and 1.50 Å from the B.", "relaxation_energy_eV": {"HSE06": 1.14, "DD-r²SCAN": 1.15, "HISS": 1.19, "r²SCAN": 1.08}, "phonon_energy_meV": {"HSE06": 22, "DD-r²SCAN": 21, "HISS": 21, "r²SCAN": 21}, "Huang_Rhys_factor": {"HSE06": 40.0, "DD-r²SCAN": 42.0, "HISS": 43.0, "r²SCAN": 39.0}}], "electron_capture": {"reaction": "B_Si–Cu_i(-1) + e⁻ → B_Si–Cu_i(-2)", "centre": "repulsive", "energy_released_eV": {"HSE06": 3.05, "DD-r²SCAN": 3.8, "HISS": 3.49, "r²SCAN": 2.63}, "barrier_on_the_curves_eV": {"DD-r²SCAN": "over 2.5"}, "Marcus's_barrier_eV": {"HSE06": 0.82, "DD-r²SCAN": 1.45, "HISS": 1.11, "r²SCAN": 0.56}, "emitted_light_eV": {"HSE06": 1.91, "DD-r²SCAN": 2.65, "HISS": 2.31, "r²SCAN": 1.56}, "its_width_at_0_K_eV": {"HSE06": 0.54, "DD-r²SCAN": 0.54, "HISS": 0.55, "r²SCAN": 0.54}, "absorbed_light_that_frees_the_carrier_eV": {"HSE06": 4.17, "DD-r²SCAN": 5.01, "HISS": 4.69, "r²SCAN": 3.72}, "doubts_on_the_cross_section": "A point charge overstates the repulsion of so heavy or weakly screened a carrier.", "direct_multiphonon_cross_section_at_300_K_cm²": {"HSE06": "under 1e-24", "DD-r²SCAN": "under 1e-24", "HISS": "under 1e-24", "r²SCAN": 3.2e-24}, "in_HSE06": {"coupling_eV_per_u½Å": 0.019, "coupling_taken_at": "B_Si–Cu_i(-2)", "Sommerfeld_factor_at_300_K": 3.5e-05}}, "hole_capture": {"reaction": "B_Si–Cu_i(-2) + h⁺ → B_Si–Cu_i(-1)", "centre": "attractive", "energy_released_eV": {"HSE06": 4.77, "DD-r²SCAN": 6.78, "HISS": 5.48, "r²SCAN": 3.97}, "barrier_rests_on_an_extended_curve_in": "r²SCAN", "barrier_on_the_curves_eV": {"HSE06": "over 2.5", "DD-r²SCAN": "over 2.5", "HISS": "over 2.5", "r²SCAN": "over 2.5"}, "Marcus's_barrier_eV": {"HSE06": "over 2.5", "DD-r²SCAN": "over 2.5", "HISS": "over 2.5", "r²SCAN": 1.94}, "emitted_light_eV": {"HSE06": 3.65, "DD-r²SCAN": 5.57, "HISS": 4.29, "r²SCAN": 2.89}, "its_width_at_0_K_eV": {"HSE06": 0.53, "DD-r²SCAN": 0.54, "HISS": 0.53, "r²SCAN": 0.53}, "absorbed_light_that_frees_the_carrier_eV": {"HSE06": 5.91, "DD-r²SCAN": 7.93, "HISS": 6.67, "r²SCAN": 5.05}, "doubts_on_the_cross_section": "In HSE06 the capture releases over three times its relaxation energy, where one vibration gives far too little, and other routes usually take over. An attractive centre often captures much faster through its hydrogen-like states.", "direct_multiphonon_cross_section_at_300_K_cm²": {"HSE06": "under 1e-24", "DD-r²SCAN": "under 1e-24", "HISS": "under 1e-24", "r²SCAN": "under 1e-24"}, "in_HSE06": {"coupling_eV_per_u½Å": 0.017, "coupling_taken_at": "B_Si–Cu_i(-1)", "Sommerfeld_factor_at_300_K": 130.0}}, "agreement_between_methods": {"the_level_lies": {"in the gap's upper half": "HSE06, DD-r²SCAN, HISS and r²SCAN"}, "the_lower_barrier_on_the_curves_is": {"the electron's": "HSE06, HISS and r²SCAN", "neither, within 0.05 eV or both too high": "DD-r²SCAN"}, "the_electron's_capture_is": {"inverted": "HSE06, DD-r²SCAN, HISS and r²SCAN"}, "the_hole's_capture_is": {"inverted": "HSE06, DD-r²SCAN, HISS and r²SCAN"}, "range_of_λ_among_the_hybrids_as_percent_of_its_mean": 5}, "atoms_in_HSE06": {"orbital_that_takes_the_carrier": "By Löwdin's projections at x = 0.5 and one k-point, which can make like atoms differ, it has 62% on Cu1 (mostly d), 18% on Si2 (mostly p) and 5% on O2 (mostly p), and 1% on the half of the atoms that is furthest from the defect.", "bonds_and_near_distances_that_change_most_Å_from_-1_to_-2": ["Si3–O1 2.467 → 1.931", "O2–Cu1 2.060 → 2.417", "Cu1–B1 2.385 → 2.542", "Si2–Cu1 2.284 → 2.196", "Si1–O1 1.765 → 1.853", "O1–B1 1.366 → 1.441"], "columns": "atom | place at x = 0, in Å from the defect's middle | move to x = 1, in Å | moments at x = 0 and 1, in μB | Bader charges likewise", "nearest_atoms": ["O1 | 1.29 -0.93 -1.12 | 0.16 -0.23 -0.01 | 0.00 0.00 | -1.65 -1.66", "Cu1 | -1.35 0.86 0.78 | -0.01 -0.05 0.02 | 0.64 0.00 | 0.64 0.25", "B1 | 0.46 -0.33 -0.21 | 0.17 -0.05 -0.02 | 0.00 0.00 | 2.44 2.45", "O2 | 0.27 1.16 -0.45 | 0.31 -0.14 -0.17 | 0.06 0.00 | -1.58 -1.65", "O3 | 0.75 -0.39 1.24 | 0.20 -0.04 -0.06 | 0.01 0.00 | -1.64 -1.65", "O4 | -1.01 -0.80 -0.30 | 0.17 -0.02 -0.03 | 0.01 0.00 | -1.60 -1.61", "Si1 | 1.12 -1.56 -2.76 | -0.01 -0.10 -0.12 | 0.00 0.00 | 3.35 3.33", "Si2 | -1.45 2.56 2.30 | -0.01 -0.09 -0.07 | 0.14 0.00 | 2.61 2.31", "Si3 | 3.56 -1.86 -1.30 | -0.28 0.13 0.03 | 0.00 0.00 | 3.34 3.34"]}, "curves_in_HSE06": {"columns": "x | Q in u½Å | the cell's energy in eV above its own minimum, of B_Si–Cu_i(-1) | of B_Si–Cu_i(-2). Brackets mark a point that the curve leaves out, as one charge's electrons are changing their state there or before it, and a dash one that wasn't obtained.", "points": ["-1.17 | -5.53 | 2.641 | 5.328", "-0.91 | -4.30 | 1.437 | 3.731", "-0.64 | -3.03 | 0.637 | 2.502", "-0.38 | -1.80 | 0.200 | 1.637", "0.00 | 0.00 | 0.000 | 0.806", "0.25 | 1.18 | 0.063 | 0.460", "0.50 | 2.35 | 0.227 | 0.219", "0.75 | 3.53 | 0.465 | 0.062", "1.00 | 4.71 | 0.788 | 0.000", "1.39 | 6.54 | 1.617 | 0.256", "1.57 | 7.38 | 2.264 | 0.652", "1.77 | 8.32 | 3.349 | 1.469", "1.94 | 9.15 | 4.774 | 2.678"]}, "host_crystal": {"primitive_cell_Å": ["4.9192 0.0000 0.0000", "-2.4596 4.2602 0.0000", "0.0000 0.0000 5.4160"], "supercell_matrix": [[-2, 1, 0], [-2, -3, 0], [2, 1, 2]], "nearest_image_Å": 13, "means_over_directions_in_r²SCAN": {"optical_permittivity": 2.4, "static_permittivity": 4.5, "mean_longitudinal_optical_phonon_meV": 124}, "masses_of_one_band_and_valley_in_HSE06": {"electron": {"density_of_states": 0.49, "harmonic_mean": 0.49}, "hole": {"density_of_states": 4.2, "harmonic_mean": 3.0}}}, "notes_on_the_results": {"notes_with_values_in_HSE06_unless_they_name_another_method": ["This B_Si–Cu_i(-1) lies 1.31 eV above the lowest that was found at that charge, and so is metastable. The level between the two charges' lowest states is at 6.08 eV from the valence band's edge.", "In B_Si–Cu_i(-1), B has left its site.", "B_Si–Cu_i(-1) is never the lowest charge (a negative U), by at least 0.54 eV: 0 and -2 are equal at 6.62 eV from the valence band's edge.", "In B_Si–Cu_i(-2), B has left its site.", "A level that involves a strongly relaxed state can depend on the cell. "]}, "run_times": ["HSE06 relaxation and search for lower electronic states in our DFT code, 4 runs (145 atoms): 18 to 28 s each on one H100.", "HSE06 in our DFT code: both charges' relaxations, the points of both curves, and the searches for lower electronic states (145 atoms): 142 s on one H100.", "HSE06 relaxation of the perfect supercell, and band edges in the primitive cell, in our DFT code (144 atoms): 15 s on one H200.", "HSE06 electron–phonon couplings with the band edges in our DFT code (145 atoms): 112 s on one H100.", "DD-r²SCAN in our DFT code: both charges' relaxations, the points of both curves, and the searches for lower electronic states (145 atoms): 220 s on one H100.", "DD-r²SCAN relaxation of the perfect supercell, and band edges in the primitive cell, in our DFT code (144 atoms): 14 s on one H200.", "HISS in our DFT code: both charges' relaxations, the points of both curves, and the searches for lower electronic states (145 atoms): 190 s on one H100.", "HISS relaxation of the perfect supercell, and band edges in the primitive cell, in our DFT code (144 atoms): 24 s on one H200.", "r²SCAN in our DFT code: both charges' relaxations, the points of both curves, and the searches for lower electronic states (145 atoms): 622 s on 32 vCPUs (AMD EPYC 9755).", "r²SCAN relaxation of the perfect supercell, and band edges in the primitive cell, in our DFT code (144 atoms): 10 s on 32 vCPUs (AMD EPYC)."]}